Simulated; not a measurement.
{"fragment": "Cl", "formula": "Cl", "covered_by": "Al(CH3)*, 7 in the cell, or 6.9 a nm²", "face": "RhAl(110)", "about": "Part of a network of reactions for the thermal atomic layer deposition of RhAl on itself. The slab was cut from the crystal at rev-vdW-DF2's lattice (a = 2.990 Å), and is 6.4 Å thick, with its lowest 50% of atoms held and Al and Rh outermost. In rev-vdW-DF2 it had the lowest surface energy of 8 endings of 5 low-index faces that aren't polar, each in its smallest cell, at chemical potentials midway between those of the film's equilibria with its two neighbouring solids. In rev-vdW-DF2's tests of this slab with Cl, CO and an adatom, a finer k-mesh than the energies' moved an energy of adsorption by up to 0.04 eV (2.3%), a wider cell (where the site was the same) by 0.009 eV (0.5%), and more held layers by 0.06 eV (3.7%), where the percentages are of those energies' mean size.", "method": "Plane-wave PAW DFT in our DFT code. rev-vdW-DF2 made the structures and vibrations, from starts that learned potentials proposed, and r²SCAN+rVV10, optB88-vdW and RPBE are single points on those structures. optB88-vdW is close kin to rev-vdW-DF2, so their agreement shows little. RPBE has no dispersion, so it binds large fragments too weakly, to the slab and to each other. A star marks what is adsorbed. Energies are electronic, with no zero-point energy unless they say so. PET-MAD ran with D3 dispersion. The slab is Al32Rh32, with its lowest 32 atoms held, in a cell of 1.01 nm² by 25 Å, with a dipole correction. Its k-mesh is 2×2 shifted for structures and 3×3 for energies, which are extrapolated from a Gaussian smearing of 0.2 eV. Each energy had a search for lower electronic states. rev-vdW-DF2's also tested for a magnet, and the other methods have spin only where it found one. In a bond or a structure the slab's atoms are marked (s) and the layer's (l), and z is from the slab's highest atom under the layer alone. Atoms count as bonded within 1.22 times the sum of their covalent radii plus 0.1 Å, and hollows of different stacking aren't told apart. Wavenumbers are with the slab held still, so by the reduced mass the stretch of a bond to one of its atoms is too low, by up to about half where that atom is much the lighter. The layer is held still too, so the stretch of a heavy atom's bond to one of its light atoms can be several times too low. The layer's copies are spectators, and whatever the equation names is added to them. Every structure has that same count, which stay whole on the slab but are arranged anew, and its energy is taken against the layer alone, as its own search arranged it, which needn't be the lowest way. What is added can squeeze the spectators into the rest of a small cell, which can cost more than on a wide face at this coverage. Only a metal atom that is added, bare or in a complex, may bond to spectators, and not if one of its ligands is their like. Any other bond to one counts as another species, and so as another step. Whether such a layer would form, or last at a process's temperature, isn't tested here.", "the_layer_alone_in_rev-vdW-DF2": {"copies_by_their_bonds": {"Al to 2 Al and 2 Rh": 7}, "contacts_of_bonding_length_between_copies": {"Al–Al": 4}}, "known_errors": ["Against 9 binding energies of H, O and small molecules on Ru, Rh and Ir, derived from measurements, the mean absolute error was 0.33 eV (29% of the mean size) in rev-vdW-DF2, 0.49 (43%) in r²SCAN+rVV10, 0.33 (29%) in optB88-vdW and 0.29 (25%) in RPBE. In rev-vdW-DF2, all of them were too strong. RPBE's error is mostly that of NH₃ and two alkanes, which it binds too weakly or not at all. In rev-vdW-DF2, 7 differences between them of over 0.2 eV (0.61 on average) were 25% off, and 100% had the right sign. So rev-vdW-DF2 missed our pass mark (0.2 eV and 25%, with differences under 50% off and 85% right in sign). Trends between faces are barely tested. No measured case had a halogen, a precursor or a large ligand, or was on Mo or a compound.", "That check is of clean faces. Among spectators only two values were checked, water's binding among O on Ru and CO's barrier to burning among O on Rh (with 0.44 of a layer, against the measured 0.5), and the mean absolute error was 0.18 eV (20% of the mean size) in rev-vdW-DF2, 0.33 (37%) in r²SCAN+rVV10, 0.18 (21%) in optB88-vdW and 0.27 (30%) in RPBE. These are too few for a pass.", "A lower arrangement may exist. A fragment that is no step's reactant has seldom had such a start.", "Of 161 random states and tops on covered faces, a search twice as long from another seed found one lower by over 0.1 eV for 29 (18%), by 1.12 eV at most, and only a higher one for 25. It found one for 1 of the 2 that had none.", "In 14 random cases with no spin in the narrower cells, VASP's r²SCAN+rVV10 gave the saddles' heights over their two ends within 0.008 eV of this program's on average (1.0% of their mean size), and 0.04 eV at worst."], "search": "The learned potential PET-MAD relaxed 72 starts, and then 32 changes to the lowest. Some were set aside, as it bonded to a spectator (67 starts). Another learned potential relaxed the lowest again. DFT relaxed 3 of the proposed structures.", "reaction": "Cl(g) → Cl*", "its_energy_eV": {"covered": {"rev-vdW-DF2": -2.76, "r²SCAN+rVV10": -2.65, "optB88-vdW": -2.82, "RPBE": -2.07, "range": "0.75 eV, 29% of their mean size (0.17 eV without RPBE)", "signs": "agree"}, "clean": {"rev-vdW-DF2": -3.55, "r²SCAN+rVV10": -3.69, "optB88-vdW": -3.5, "RPBE": -3.0}}, "rise_from_the_clean_face_eV": {"rev-vdW-DF2": 0.79, "r²SCAN+rVV10": 1.04, "optB88-vdW": 0.68, "RPBE": 0.94, "range": "0.36 eV, 42% of their mean size (0.36 eV without RPBE)", "signs": "agree"}, "in_rev-vdW-DF2": {"bonded": "Cl to 1 Al", "bonded_on_the_clean_face": "Cl to 1 Al and 2 Rh", "bonds_to_the_slab_Å": {"Cl1–Al(s)": [2.25]}, "bader_charge_e": -0.83, "work_function_eV": {"the_layer_alone": 3.89, "with_it": 4.37}, "to_the_nearest_spectators_Å": ["Cl1–Al(l) 3.52", "Cl1–Al(l) 3.64", "Cl1–Al(l) 3.68"], "structure_Å": "Cl1 0.00 0.00 2.79; Al(s) -0.01 -0.04 0.54; Al(l) -0.17 3.38 1.84; Al(l) 0.03 -3.51 1.85; Al(l) -3.47 -0.86 1.90"}, "run_times": ["a search for a fragment's layers with the learned potential PET-MAD (124 atoms): 4,062 s on 16 vCPUs (AMD EPYC).", "anneals by molecular dynamics, and relaxations with a learned potential, and not DFT (99 atoms): 92 s on one shared H100.", "relaxations with a learned potential, and not DFT, 2 runs (99 to 100 atoms): 1 to 2 s each on one shared H100.", "rev-vdW-DF2 relaxation of a slab in our DFT code, 8 runs (99 to 100 atoms): 73 to 579 s each on 16 vCPUs (AMD EPYC, Intel Xeon).", "rev-vdW-DF2 single point on a slab in our DFT code, with a search for lower electronic states, 3 runs (99 to 100 atoms): 33 to 217 s each on 16 vCPUs (AMD EPYC, Intel Xeon).", "a search for a fragment's poses with the learned potential PET-MAD (65 atoms): 50 s on 16 vCPUs (Intel Xeon).", "a search for a fragment's poses among spectators with the learned potential PET-MAD (100 atoms): 815 s on 16 vCPUs (Intel Xeon).", "r²SCAN+rVV10 single point on a slab in our DFT code, with a search for lower electronic states, 2 runs (99 to 100 atoms): 147 to 208 s each on 16 vCPUs (AMD EPYC, Intel Xeon).", "optB88-vdW single point on a slab in our DFT code, with a search for lower electronic states, 2 runs (99 to 100 atoms): 44 to 45 s each on 16 vCPUs (AMD EPYC, Intel Xeon).", "RPBE single point on a slab in our DFT code, with a search for lower electronic states, 2 runs (99 to 100 atoms): 39 to 51 s each on 16 vCPUs (AMD EPYC, Intel Xeon).", "rev-vdW-DF2 force constants of an adsorbate by finite differences in our DFT code (100 atoms): 59 s on 16 vCPUs (AMD EPYC)."]}